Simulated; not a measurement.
{"formula": "Ru4Al3Si", "space_group": "P4/mmm", "property": "plasma frequency and Fermi velocity", "method": {"name": "r²SCAN", "program": "The DFT code and BoltzTraP2 26.3.1", "known_error": "In our tests on 28 metals, its plasma frequencies missed the measured ones by 13% in the median and were mostly too high, most of all in the magnets Fe and FeSn, at 1.7 and 2.6 times the measured."}, "notes": ["BoltzTraP2 interpolated the bands from 1224 irreducible k-points. The sums over the Fermi surface are at 300 K, without spin–orbit coupling. The plasma frequency is Drude's, unscreened. All electrons are taken to have one mean free path λ, which isn't calculated. Correlations that make electrons heavier are left out."], "structure": {"cell": {"a": 2.954, "c": 11.905}, "sites": [["Ru", "2g", 0, 0, 0.1268], ["Ru", "2g", 0, 0, 0.3831], ["Al", "1c", 0.5, 0.5, 0], ["Al", "2h", 0.5, 0.5, 0.2505], ["Si", "1d", 0.5, 0.5, 0.5]], "relaxed_in": "r²SCAN", "starting_structure": "a calculated one from the Alexandria database"}, "values": {"plasma_frequency_eV": 6.74, "rms_fermi_velocity_1e5_m_per_s": 5.95, "resistivity_times_mean_free_path_1e-16_ohm_m2": 7.51, "lowest_plasma_frequency_eV": 5.42, "highest_plasma_frequency_eV": 7.31, "resistivity_times_mean_free_path_along_best_axis_1e-16_ohm_m2": 6.65, "resistivity_times_mean_free_path_along_worst_axis_1e-16_ohm_m2": 10.1}, "ground_state": {"method": "r²SCAN", "program": "dft", "energy_above_hull_meV_per_atom": 13, "magnetic_order": "none"}, "notes_on_the_results": {"notes": ["The plasma frequency is 7.31 eV in the ab plane and 5.42 along c, with a root mean square of 6.74. On their own k-mesh, these sums have 0.64 states per eV and atom at the Fermi level.", "The resistivity times λ is 6.65 × 10⁻¹⁶ Ω m² in the ab plane and 10.1 along c, with a harmonic mean of 7.51.", "The remaining notes are on the crystal's structure and ground state.", "The crystal lies 13 meV per atom above another structure of this formula, one built by analogy with a form of V₃Ru₄Si, in space group R-3m."]}, "run_times": {"this_property": ["r²SCAN single point with band energies, 2 runs (8 atoms, 484 k-points): 17 s (bands at 84 k-points) and 22 s (bands at 198 k-points) on 4 vCPUs (AMD EPYC).", "r²SCAN single point with band energies, 5 runs (8 atoms, 484 k-points): from 9 s (bands at 320 k-points) to 17 s (bands at 1,224 k-points) on 16 vCPUs (AMD EPYC), summing to 53 s.", "BoltzTraP2, band interpolation and Boltzmann transport, 4 runs (8 atoms, 10 bands): from 18 s (468 irreducible k-points) to 29 s (1,224 irreducible k-points) on 4 vCPUs (AMD EPYC), summing to 89 s.", "Together these used 23 vCPU-minutes."]}}